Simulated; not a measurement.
{"formula": "Rb3Se2S", "space_group": "P-62m", "property": "refractive index and optical absorption", "method": {"name": "r²SCAN+rVV10 by independent particles, moved to HSE06's gap, without excitons, local fields, phonons or spin–orbit coupling", "program": "dft", "known_error": "In our tests on 54 crystals with direct gaps over 1.2 eV, it missed the refractive index measured below the gap by 3% on average, while Abbe numbers were about a quarter too high, and absorption near the edge was often only half the measured."}, "notes": ["Local fields, which are strong in a molecule or a molecular ion, would lower the index most along its bonds, and can halve the birefringence.", "The onsets share the error of HSE06's gap. In our tests on 150 semiconductors to which it gave 1 to 4 eV, HSE06 missed the measured gap by 0.3 eV on average, and was up to about 1 eV too narrow in ionic ones.", "The remaining notes are on the crystal's structure and ground state.", "The gap in r²SCAN+rVV10 is typically 20 to 30% too narrow, by our tests."], "caution": "Some of these results are doubtful; see the notes after them.", "values": {"refractive_index_at_long_wavelengths": 1.85, "electronic_permittivity": 3.44, "refractive_index_at_589_nm": 1.93, "refractive_index_at_589_nm_by_polarisation": {"across c": 1.81, "along c": 2.15}, "birefringence_at_long_wavelengths": 0.293, "birefringence_at_589_nm": 0.337, "abbe_number": null, "onset_of_direct_absorption_at_1_per_μm_eV": 3.88, "onset_above_band_gap_eV": 1.98, "onset_of_direct_absorption_at_10_per_μm_eV": 4.59, "direct_absorption_at_589_nm_per_μm": 0, "efficiency_of_an_ideal_solar_cell_0.5_μm_thick_by_direct_absorption_percent": 6.4}, "structure": {"cell": {"a": 9.096, "c": 6.134}, "sites": [["Rb", "3f", 0.2992, 0, 0], ["Rb", "3g", 0.6527, 0, 0.5], ["Se", "4h", "1/3", "2/3", 0.1968], ["S", "2e", 0, 0, 0.3267]], "relaxed_in": "r²SCAN+rVV10", "starting_structure": "a calculated one from the Open Quantum Materials Database"}, "ground_state": {"method": "r²SCAN+rVV10", "program": "dft", "energy_above_hull_meV_per_atom": 8, "magnetic_order": "none"}, "notes_on_the_results": {"notes": ["Every transition is moved up by 0.70 eV, which makes the least direct gap 2.19 eV, as in HSE06. The band gap in HSE06 is 1.89 eV, and without phonons nothing is absorbed between the two.", "The transition across r²SCAN+rVV10's least direct gap, at A, is weak: its Kane energy 2|p|²/m is 0.09 eV, as a mean over polarisations (0.14 across c and 0.00 along c). That is summed over the 2 transitions within about 0.03 eV of the lowest. The first transition at that point whose mean Kane energy is 1 eV or more lies 2.40 eV higher.", "Direct absorption that is under 1 per μm, but can still matter in a thick piece, begins at the least direct gap of 2.19 eV.", "Some polarisation reaches 1 per μm at 2.36 eV, and each has done so by 3.55 eV. But they don't all reach it at once until 4.24 eV. By axis, it is first reached at 2.36 eV across c and 3.55 eV along c.", "Up to 9 eV, the mean ε₂, smoothed by 0.1 eV, has peaks of 4.7 at 5.0 eV and 6.0 at 6.9 eV.", "The mean index rises by 0.0450 from 656 to 486 nm, for an Abbe number of 20.7, which doesn't count, since the crystal absorbs at or near those wavelengths.", "Sunlight (AM1.5G) offers 17.1 mA/cm² above the band gap of 1.89 eV, of which a film 500 nm thick on a mirror, with no reflection at its front, absorbs 4.5 by direct transitions. With only the radiative loss of a perfect absorber with that gap, a film's efficiency would be 6.4%. With so indirect a gap a real film also absorbs with a phonon's help, as silicon does, and could be far more efficient.", "Spin–orbit coupling, which is left out, narrows the least direct gap by 0.10 eV, and may move the onsets by as much. The absorption at 589 nm could then be much stronger."]}, "run_times": {"this_property": ["HSE06 single point with band energies (12 atoms, 45 k-points, bands at 4 k-points): 28 s on 16 vCPUs (AMD EPYC).", "r²SCAN+rVV10 single point with independent-particle optics (12 atoms, 45 k-points, 140 bands, k·p interpolation between the k-points): 1.8 min on 4 vCPUs (Intel Xeon).", "r²SCAN+rVV10 single point with independent-particle optics (12 atoms, 45 k-points, 1 k-point for the optics, 21 empty bands): 64 s on 4 vCPUs (Intel Xeon).", "Together these used 19 vCPU-minutes."]}}